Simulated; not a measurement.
{"formula": "CsAgBrF", "space_group": "P6_3mc", "property": "effective masses", "method": {"name": "r²SCAN+rVV10 without spin–orbit coupling or phonons, as the bare bands' conductivity masses, averaged over each edge's carriers at 300 K", "program": "The DFT code and BoltzTraP2 26.3.1", "known_error": "In our tests against HSE06 with spin–orbit coupling, r²SCAN's mean masses were 8% off for the electrons of 12 semiconductors and 13% off for the holes of nine, which were mostly too light."}, "notes": ["A carrier's mass is the harmonic mean over directions.", "The distance to the next band is the least at one k-point, among the states within 0.1 eV of the edge.", "Spin–orbit coupling splits a degenerate valence top, and can make the holes' density-of-states mass lighter.", "The remaining notes are on the crystal's structure and ground state.", "r²SCAN+rVV10 puts Cu's and Ag's filled d levels too high, so such a compound's gap is typically 1 to 2 eV too narrow, and can close."], "structure": {"cell": {"a": 4.55, "c": 13.113}, "sites": [["Cs", "2b", "1/3", "2/3", 0], ["Ag", "2a", 0, 0, 0.2416], ["Br", "2b", "1/3", "2/3", 0.2952], ["F", "2a", 0, 0, 0.0704]], "relaxed_in": "r²SCAN+rVV10", "starting_structure": "a calculated one from the Alexandria database"}, "values": {"electron_mass_mₑ": 0.38, "electron_masses_by_direction_mₑ": {"in the ab plane": 0.31, "along c": 0.67}, "electron_density_of_states_mass_mₑ": 0.39, "effective_density_of_conduction_states_at_300_K_per_cm3": 6.2e+18, "conduction_bottom_at": "Γ", "distance_to_the_next_conduction_band_eV": 0.36, "hole_mass_mₑ": 1.4, "hole_masses_by_direction_mₑ": {"in the ab plane": 0.94, "along c": 38}, "hole_density_of_states_mass_mₑ": 3.6, "effective_density_of_valence_states_at_300_K_per_cm3": 1.7e+20, "valence_top_at": "Γ", "distance_to_the_next_valence_band_eV": 0.0}, "ground_state": {"method": "r²SCAN+rVV10", "program": "dft", "energy_above_hull_meV_per_atom": 44, "magnetic_order": "none"}, "notes_on_the_results": {"notes": ["Two bands meet at the valence top, to within 5 meV."]}, "run_times": {"this_property": ["r²SCAN+rVV10 single point with band energies, 3 runs (8 atoms, 50 k-points): from 10 s (bands at 36 k-points) to 12 s (bands at 44 k-points) on 4 vCPUs, summing to 34 s.", "r²SCAN+rVV10 single point with band energies, 2 runs (8 atoms, 50 k-points, bands at 320 k-points): 16 to 26 s each on 16 vCPUs (Intel Xeon).", "BoltzTraP2, band interpolation and Boltzmann transport (8 atoms, 8 bands, 104 irreducible k-points): 7 s on 4 vCPUs (AMD EPYC).", "Together these used 14 vCPU-minutes."]}}